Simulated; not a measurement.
{"formula": "Mo2Ga2C", "space_group": "P6_3/mmc", "property": "pair of antisites", "of": {"defect": "Ga and Mo on each other's sites", "ends_as": "another defect, in which an exchanged atom lies far from the site that it was given", "charge": 0}, "method": {"name": "r²SCAN supercell, relaxed in a fixed cell", "program": "dft", "known_error": "It wasn't checked against measurement; in seven tests a larger cell changed it by up to 0.34 eV, and may change it by more where the two atoms aren't neighbours or leave their sites."}, "notes": ["Two nearby atoms of unlike elements, from among Ga and Mo, were exchanged in a supercell of 90 atoms that repeats every 9.1 Å, and all atoms were relaxed in the fixed cell."], "values": {"energy_to_exchange_two_nearby_atoms_eV": 3.79}, "structure": {"cell": {"a": 3.048, "c": 17.96}, "sites": [["Mo", "4f", "1/3", "2/3", 0.0652], ["Ga", "4f", "1/3", "2/3", 0.6817], ["C", "2a", 0, 0, 0]], "relaxed_in": "r²SCAN", "starting_structure": "a calculated one from the Materials Cloud three-dimensional crystals database, as copied in the data set Massive Atomic Diversity"}, "ground_state": {"method": "r²SCAN", "program": "dft", "energy_above_hull_meV_per_atom": 22, "magnetic_order": "none"}, "notes_on_the_results": {"notes": ["The pair is Ga–Mo (2.73 Å), whose exchange takes 3.79 eV.", "The exchanged Ga ends 1.2 Å from the site that it was given, so the energy is that of what the swap turns into, and not of a plain pair of antisites. The distances that shorten by 0.4 Å or more, to under 3.6 Å, are 2 Ga–Mo from 3.05 to 2.52 Å, 2 Ga–Ga from 3.05 to 2.59 Å, 1 Mo–Mo from 4.10 to 3.34 Å, 2 Ga–Mo from 3.91 to 3.15 Å and 2 Ga–Ga from 4.10 to 3.37 Å. Besides, 1 Ga and 1 Mo move by 1.0 to 1.2 Å.", "A learned potential (PET-OMat) gave DFT its first guess, and found no other low minimum by pushing the atoms around this pair, leaving aside any in which it goes back."]}, "run_times": {"this_property": ["The learned potential PET-OMat, relaxations of a supercell with an antisite pair (90 atoms, 1 defect position): 58 s on 16 vCPUs (AMD EPYC).", "r²SCAN relaxation in a fixed cell, 2 runs (90 atoms, 18 k-points): 2.2 min (5 steps) and 4.0 min (12 steps) on 16 vCPUs (AMD EPYC).", "r²SCAN single point, 3 runs (90 atoms): from 2.6 min (18 k-points, spin-polarised) to 7.5 min (196 k-points) on 16 vCPUs (AMD EPYC), summing to 13 min.", "r²SCAN single point, 2 runs (10 atoms): 9 s (162 k-points) and 27 s (1,764 k-points) on 4 vCPUs (AMD EPYC).", "Together these used 5.4 vCPU-hours.", "Its runs, timed or not, include those on the perfect crystal."]}}